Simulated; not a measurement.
{"formula": "PdIrSbO6", "space_group": "P-31c", "property": "Mössbauer parameters", "of": {"nucleus": "121Sb"}, "method": {"name": "r²SCAN", "program": "dft", "known_error": "In our tests its isomer shifts missed 16 measured ones by 0.5 mm/s on average, and its quadrupole couplings missed 83 measured ones of various elements, three of them Sb's, by 10% in the median."}, "notes": ["The parameters are for atoms at rest. Velocities are for the γ ray of 37.13 keV. The coupling is eQVzz, for the ground level's tabulated quadrupole moment Q of −543 mb (Stone, IAEA, INDC(NDS)-0833, 2021).", "The hyperfine field rests on the calculated magnetic order, leaves out its orbital and dipolar parts, and isn't given as a value. At Sb in Pd₂MnSb it was 15% too large (Phys. Rev. C 13, OSTI 7362589).", "The isomer shift is against InSb, from the density at the nucleus by a straight line that is fitted to the measured shifts of 16 sites. In our tests that line put InSb itself at +0.47 mm/s, and not at zero. How well it ranks similar crystals hasn't been tested.", "Spin–orbit coupling is left out, which can move the gradients at and beside Ir and Sb. In our tests it moved some heavy elements' by next to nothing, and Bi's in Bi₂Se₃ by over half.", "The gradients are those of the magnetic state, whose order, uneven filling of the orbitals or slight distortion can give a site a gradient or an asymmetry that the structure's symmetry forbids.", "The remaining notes are on the crystal's structure and ground state.", "Without a U, r²SCAN can turn an insulating oxide or halide with moments into a metal.", "The magnetic orders were compared without spin–orbit coupling, which is strong on Ir, and can change which is lowest.", "r²SCAN can give a metal moments that are too large, or that the real one lacks, and can choose the wrong order."], "values": {"sites": {"Sb": {"isomer_shift_mm_per_s": 5.71, "quadrupole_coupling_mm_per_s": -2.61, "Vzz_1e21_V_per_m2": 5.95, "asymmetry": 0, "Vzz_axis": "along c", "contact_hyperfine_field_T": null}}}, "structure": {"cell": {"a": 5.204, "c": 8.881}, "sites": [["Pd", "2b", 0, 0, 0], ["Ir", "2c", "1/3", "2/3", 0.25], ["Sb", "2d", "2/3", "1/3", 0.25], ["O", "12i", 0.0051, 0.3593, 0.1306]], "relaxed_in": "r²SCAN", "starting_structure": "a calculated one from the Alexandria database"}, "ground_state": {"method": "r²SCAN", "program": "dft", "energy_above_hull_meV_per_atom": 98, "magnetic_order": "ferrimagnetic"}, "notes_on_the_results": {"notes": ["At Sb the calculation gives a contact hyperfine field of +34.7 T, counted as positive along the crystal's net spin moment.", "By Löwdin's projections, Sb's valence shell holds 1.08 s and 1.73 p electrons, of which the p orbital along the axis of Vzz holds 0.56 electrons, and the two across it 0.59 each on average. These counts move charge from anions to cations, so they compare only between sites with like neighbours, and to about 0.03 electron. In our tests an imbalance of under 0.2 electron followed the gradient poorly. In a few test crystals an s electron was worth about −19 mm/s of shift, and a p electron +1."]}, "run_times": {"this_property": ["r²SCAN single point with electric field gradients, 2 runs (18 atoms, spin-polarised): 49 s (600 k-points) and 90 s (1,008 k-points) on 16 vCPUs (Intel Xeon).", "r²SCAN single point (18 atoms, 600 k-points, spin-polarised): 69 s on 16 vCPUs (Intel Xeon).", "Together these used 55 vCPU-minutes."]}}